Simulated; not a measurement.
{"formula": "RbTaO3", "space_group": "C2/m", "property": "point defect", "of": {"defect": "Cl on O's site", "site": ["O", "4i", 0.3315, 0, 0.909]}, "method": {"name": "HSE06 supercell at one k-point, with the atoms held where r²SCAN left them after a search in PBEsol, and corrected for its size", "program": "VASP 6.6.1, with our DFT code for the band gap and the permittivities, and pydefect 0.10.1 for the correction"}, "notes": ["Only the nearest neighbours are listed, so longer bonds may be left out.", "In such a compound of Ta, HSE06's gap may be too wide as well as too narrow, and the levels' depths err with it.", "The remaining notes are on the crystal's structure and ground state.", "In a wide-gap oxide of Ti, V, Nb, Ta, Mo or W, the gap in r²SCAN is typically 0 to 15% below the measured edge of absorption, by our tests."], "caution": "Some of these results are doubtful; see the notes after them.", "values": {"host_band_gap_eV": 5.13, "stable_charges": null, "transition_levels": [{"charges": "+1/-1", "above_valence_band_eV": null, "below_conduction_band_eV": null}]}, "structure": {"cell": {"a": 9.614, "b": 8.52, "c": 8.169, "beta": 95.06}, "sites": [["Rb", "4g", 0, 0.234, 0], ["Rb", "4i", 0.3382, 0, 0.2608], ["Ta", "4h", 0, 0.1894, 0.5], ["Ta", "4i", 0.2604, 0, 0.6959], ["O", "4i", 0.1227, 0, 0.448], ["O", "4i", 0.3315, 0, 0.909], ["O", "8j", 0.1135, 0.34, 0.3977], ["O", "8j", 0.1197, 0.1672, 0.7111]], "relaxed_in": "r²SCAN", "starting_structure": "a measured one from the Crystallography Open Database"}, "ground_state": {"method": "r²SCAN", "program": "our DFT code", "energy_above_hull_meV_per_atom": 0, "magnetic_order": "none"}, "notes_on_the_results": {"notes": ["Charges from +1 to −1 were calculated, in a supercell of 60 atoms whose images lie 9.6 Å apart. There, at one mean-value k-point, away from Γ, VASP relaxed twelve defect structures with PBEsol, and then, with r²SCAN, the best at each charge that the defect held. A relaxation stops, often at its first step in the second functional, once it is predicted to gain under 4 meV more in the first or 8 meV in the second, and that gain is counted. One that runs out of steps may have up to 50 meV left. The size correction (after Kumagai and Oba) uses a static permittivity of 8 to 22 by axis. Of three sites it is on the one that is lowest at a charge of +1, by 0.53 and 0.93 eV in PBEsol. Its other charges were started only there, and on another site its levels may differ. Of the four sites that O has, only three were calculated.", "VASP then ran HSE06 on three of the defect's structures and on the perfect cell, with the atoms held. Those are the states that were stable in r²SCAN or might become so, and the hybrid hasn't tested any other charge. The valence-band top is the perfect cell's highest level, moved by r²SCAN's step from its k-point to the true top, and the gap of 5.1 eV is HSE06's by our DFT code. These values leave out spin–orbit coupling, which narrows the ground state's gap by 0.03 eV.", "As the Fermi level rises through the gap, the defect's charge seems to go from +1 to −1. (+1/−1) isn't settled: at a charge of 0, the study in r²SCAN, with self-interaction taken out, traps its electron, and the hybrid binds it less than that study does, and by under 0.6 eV if at all, on a structure from that study. Whatever that state's energy, the charges +1 and −1 cross 4.65 eV above the valence-band top and 0.48 eV below the conduction-band bottom, so the donor level is at least that deep. The charge of −1 may not be stable at all, since the state at a charge of 0 may lie lower.", "Counting from the valence-band top, the study from r²SCAN's energies, in the same gap, has (+1/0) at 4.25 eV; (0/−1) unsettled at 5.02 eV. That study's energy at a charge of 0 isn't plain r²SCAN's, whose self-interaction tends to spread a carrier. The trapped electron's energy is taken from its orbital, as calculated in the same structure without that carrier.", "At a charge of +1, it has 1 Ta at 2.46 Å and 4 Rb at 2.95 to 3.50 Å, where O had 1 Ta at 1.81 Å and 4 Rb at 2.85 to 3.58 Å. At a charge of −1, it has 1 Ta at 2.52 Å and 4 Rb at 2.97 to 3.49 Å, where O had 1 Ta at 1.81 Å and 4 Rb at 2.85 to 3.58 Å, and one Rb atom has moved 0.7 Å away from the defect's site.", "With self-interaction taken out, the study in r²SCAN traps an electron 0.88 eV from the conduction-band bottom, at a charge of 0. Methods can differ by half an eV or more on such a carrier, even on one structure.", "At a charge of −1 the extra electrons spread widely from each of the search's usual starting structures that settled in PBEsol, whose conduction band lies too low. So three distorted starting structures were relaxed again at a k-point where that band lies 0.08 eV higher. The lowest structure that kept those electrons localised was relaxed in r²SCAN at the usual k-point, and kept them there too.", "These further numbers aren't settled. A state at a charge of 0 isn't counted, since a carrier is bound less than in r²SCAN with its self-interaction taken out. If it is counted, then by HSE06's own states, at +1, 0 and −1, the metastable (+1/0) lies 0.46 eV below the conduction-band bottom."], "on_the_method": {"known_error": "Twenty donors' levels were 0.13 eV from measured ones on average, but the eight deeper than 0.1 eV were 0.3 off and the worst 1.2."}}, "run_times": {"this_property": ["Our DFT code, r²SCAN single point (20 atoms, 32 k-points): 14 s on 4 vCPUs (Intel Xeon 6975P-C).", "Our DFT code, HSE06 single point with band energies (20 atoms, 18 k-points, bands at 4 k-points): 80 s on 16 vCPUs (AMD EPYC).", "Our DFT code, r²SCAN single point with band energies (20 atoms, 75 k-points, bands at 4 k-points): 17 s on 4 vCPUs (Intel Xeon Platinum 8488C).", "Our DFT code, r²SCAN DFPT Γ-point phonons, permittivity and Born charges with their ground state (20 atoms, 32 k-points, further k-points of its own for the field's response): 31 s on 16 vCPUs (AMD EPYC).", "pydefect, finite-size charge corrections, 17 runs: 2 to 4 s each on 4 vCPUs, summing to 49 s.", "Its runs, timed or not, include those on the perfect crystal, and the semilocal search for the defect's structures."]}}